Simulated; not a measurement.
{"formula": "CuZn11Mo12O48", "space_group": "P1", "property": "orbital make-up of the electronic states", "method": {"name": "r²SCAN+U (U = 3 eV on Cu and 2.7 eV on Mo), with Löwdin's projections of the states", "program": "our DFT code", "known_error": "In our tests on eleven compounds of Cr to Ni, VASP's U, which acts on other orbitals than our DFT code's, gave the d states 1 to 9 points more of the valence edge, in one made the lowest empty state another band's, and moved the d states' centre up by up to 0.4 eV and the anion's p down by up to 0.6 in the five where those were compared, while another choice of orbitals often changes a share by 10 to 60% of itself."}, "notes": ["Our DFT code projects the states on free atoms' orbitals, made orthogonal by Löwdin's method, and our own script averages over energy, so counts and shares are approximate.", "A shell's centre is the mean energy of the middle 80% of its filled states, over all its element's atoms, and its marks are the means around their 10% and 90% points. Its count includes its share of the bonds, so a formally empty shell has one too.", "What a shell has below the lowest energy that is counted, as in the 2s bands of N, O and F, is left out, so its count can be short.", "In our tests against measurement (in arXiv:1505.05245 and arXiv:2007.11150), r²SCAN put the d states of Zn and Cd 1.6 to 3.2 eV too high.", "Energies are from the valence-band top, and states are counted down to −12 eV, or −17 for Zn 3d. A shell may have gaps between its marks, so its centre is a mean and needn't be a level. Weight in a distant band can pull a mark far out, and the centre too.", "The U lowers the filled states of the shell that it acts on and raises the empty ones, so these figures depend on its size.", "The shares of the highest filled and the lowest empty state are means over any states that are degenerate with them. Those within 0.3 eV can differ, since a flatter band nearby can outweigh that state.", "The rest of the states lies in shells that aren't named, such as most elements' outer s, or in no orbital, as between the atoms. Most metals' empty p shells aren't projected on, so their neighbours' counts and shares take in part of that weight.", "The remaining notes are on the crystal's structure and ground state.", "In our tests on ten oxides and oxychlorides of divalent Cu, the gap in r²SCAN with a U missed measured ones by 0.4 eV on average, and was from 1.0 too narrow to 0.4 too wide.", "r²SCAN+U can choose the wrong magnetic order, or give one to a crystal that really has none."], "caution": "The crystal's structure or ground state is in some doubt; see the notes after the results.", "values": {"filled_shells": {"Cu 3d": {"electrons_per_atom": 9.1, "centre_eV": -2.99, "lower_mark_eV": -5.3, "upper_mark_eV": -0.9}, "Zn 3d": {"electrons_per_atom": 9.9, "centre_eV": -3.82, "lower_mark_eV": -5.1, "upper_mark_eV": -1.6}, "Mo 4d": {"electrons_per_atom": 3.4, "centre_eV": -3.76, "lower_mark_eV": -5.3, "upper_mark_eV": -2.1}, "O 2p": {"electrons_per_atom": 4.9, "centre_eV": -2.3, "lower_mark_eV": -5.0, "upper_mark_eV": -0.4}}, "shares_within_0.3_eV_of_the_valence_band_top_percent": {"O 2p": 81, "Zn 3d": 13, "Cu 3d": 2, "Mo 4d": 1, "the rest": 2}, "shares_within_0.3_eV_of_the_conduction_band_bottom_percent": {"Cu 3d": 63, "O 2p": 21, "Mo 4d": 10, "the rest": 6}, "shares_of_the_highest_filled_state_percent": {"O 2p": 79, "Zn 3d": 13, "Cu 3d": 4, "Mo 4d": 1, "the rest": 2}, "shares_of_the_lowest_empty_state_percent": {"Cu 3d": 63, "O 2p": 21, "Mo 4d": 10, "the rest": 6}, "other_spins_edge_below_the_valence_band_top_eV": 0.02, "other_spins_edge_above_the_conduction_band_bottom_eV": 1.47, "top_and_bottom_have_opposite_spins": true}, "structure": {"cell": {"a": 9.719, "b": 10.133, "c": 11.883, "alpha": 114.1, "beta": 100.88, "gamma": 94.16}, "sites": [["Cu", "1a", 0.0011, 0.0025, 0.0006], ["Zn", "1a", 0.0487, 0.1794, 0.8463], ["Zn", "1a", 0.0847, 0.3603, 0.497], ["Zn", "1a", 0.1371, 0.5562, 0.3556], ["Zn", "1a", 0.193, 0.7581, 0.9925], ["Zn", "1a", 0.4363, 0.7788, 0.8462], ["Zn", "1a", 0.4964, 0.981, 0.4862], ["Zn", "1a", 0.5478, 0.178, 0.3461], ["Zn", "1a", 0.5866, 0.36, 0.9955], ["Zn", "1a", 0.6387, 0.5558, 0.8548], ["Zn", "1a", 0.6964, 0.7565, 0.4964], ["Zn", "1a", 0.9364, 0.7801, 0.3468], ["Mo", "1a", 0.1958, 0.0264, 0.2895], ["Mo", "1a", 0.2198, 0.8942, 0.6196], ["Mo", "1a", 0.2997, 0.429, 0.7994], ["Mo", "1a", 0.3377, 0.1076, 0.042], ["Mo", "1a", 0.4116, 0.6465, 0.2208], ["Mo", "1a", 0.4361, 0.5107, 0.5499], ["Mo", "1a", 0.7008, 0.0244, 0.7937], ["Mo", "1a", 0.7182, 0.8911, 0.1192], ["Mo", "1a", 0.7981, 0.4287, 0.3], ["Mo", "1a", 0.8345, 0.1073, 0.5441], ["Mo", "1a", 0.9152, 0.6458, 0.722], ["Mo", "1a", 0.9367, 0.5122, 0.0515], ["O", "1a", 0.0039, 0.5153, 0.6268], ["O", "1a", 0.038, 0.7811, 0.8605], ["O", "1a", 0.0359, 0.6247, 0.0078], ["O", "1a", 0.0957, 0.9139, 0.3326], ["O", "1a", 0.1016, 0.7529, 0.477], ["O", "1a", 0.1267, 0.0233, 0.7088], ["O", "1a", 0.146, 0.9574, 0.1158], ["O", "1a", 0.156, 0.1233, 0.9845], ["O", "1a", 0.153, 0.1994, 0.3559], ["O", "1a", 0.1962, 0.3414, 0.8609], ["O", "1a", 0.2406, 0.3466, 0.6334], ["O", "1a", 0.2515, 0.5064, 0.4876], ["O", "1a", 0.2818, 0.6188, 0.8624], ["O", "1a", 0.2812, 0.5564, 0.2626], ["O", "1a", 0.3039, 0.809, 0.7085], ["O", "1a", 0.3259, 0.7354, 0.1358], ["O", "1a", 0.3513, 0.9821, 0.5771], ["O", "1a", 0.3565, 0.9184, 0.9822], ["O", "1a", 0.38, 0.0304, 0.3517], ["O", "1a", 0.3924, 0.1917, 0.2083], ["O", "1a", 0.4417, 0.1959, 0.9817], ["O", "1a", 0.4817, 0.5854, 0.7223], ["O", "1a", 0.4815, 0.4104, 0.8512], ["O", "1a", 0.4792, 0.3369, 0.4876], ["O", "1a", 0.5033, 0.5186, 0.1279], ["O", "1a", 0.5313, 0.7854, 0.3642], ["O", "1a", 0.5362, 0.621, 0.5045], ["O", "1a", 0.5979, 0.914, 0.8368], ["O", "1a", 0.5993, 0.75, 0.9772], ["O", "1a", 0.6267, 0.0215, 0.2099], ["O", "1a", 0.6528, 0.124, 0.4888], ["O", "1a", 0.6551, 0.1967, 0.855], ["O", "1a", 0.6545, 0.952, 0.621], ["O", "1a", 0.6955, 0.3403, 0.3614], ["O", "1a", 0.7388, 0.3462, 0.134], ["O", "1a", 0.7517, 0.5051, 0.988], ["O", "1a", 0.7793, 0.6184, 0.3626], ["O", "1a", 0.7846, 0.5576, 0.7658], ["O", "1a", 0.8014, 0.805, 0.2077], ["O", "1a", 0.8302, 0.7369, 0.6382], ["O", "1a", 0.8497, 0.9765, 0.0754], ["O", "1a", 0.8538, 0.9181, 0.4804], ["O", "1a", 0.8856, 0.0338, 0.8638], ["O", "1a", 0.891, 0.1886, 0.7108], ["O", "1a", 0.939, 0.1962, 0.4846], ["O", "1a", 0.9801, 0.4104, 0.3514], ["O", "1a", 0.9806, 0.5859, 0.224], ["O", "1a", 0.9827, 0.3397, 0.9898]], "relaxed_in": "r²SCAN+U (U = 3 eV on Cu and 2.7 eV on Mo)", "starting_structure": "a calculated one from the Materials Project"}, "ground_state": {"method": "r²SCAN+U", "program": "our DFT code", "energy_above_hull_meV_per_atom": 6, "magnetic_order": "ferromagnetic", "kind_of_order_is_decided_in_this_method": false}, "notes_on_the_results": {"notes": ["The remaining notes are on the crystal's structure and ground state.", "The magnetic order is undecided, since the lowest states are too close to rank with confidence. The spins lie 9.7 Å or more apart and hardly couple, so they would be paramagnetic at all but the lowest temperatures.", "The electrons with a U may settle in several states, and this is the lowest that a search found in this cell."]}, "run_times": {"this_property": ["Our DFT code, r²SCAN+U single point with density of states (72 atoms, 3×3×3 k-mesh, 6×6×6 k-mesh for the density of states, spin-polarised): 59 min on 16 vCPUs (Intel Xeon)."]}}